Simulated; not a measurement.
{"formula": "Fe3Pd4Cu", "space_group": "I4/mmm", "property": "electric field gradients and quadrupole couplings", "method": {"name": "r²SCAN", "program": "our DFT code", "known_error": "In our tests on 74 crystals, none a known magnet or with a U, 83 quadrupole couplings lay typically 10% from the measured ones, but small ones can be far off, and in four salts with nearly degenerate d orbitals Fe's Mössbauer splittings were mostly 1.6 to 3 times too large."}, "notes": ["The gradients are for atoms at rest. Vzz is the tensor's principal value of largest size. A coupling is the size of eQVzz/h, for the isotope's tabulated quadrupole moment Q (Stone, IAEA, INDC(NDS)-0833, 2021). A site's number counts its element's sites in the structure's order.", "The gradient at Pd is what is left of large parts that cancel. In our repeats of gradients over 0.3 × 10²¹ V/m² that passed our other checks, our DFT code's and VASP's sizes differed by over a quarter at 3 of 36 sites of Pd and 12 of 55 of Pt.", "The gradients are those of the magnetic state, whose order, uneven filling of the orbitals or slight distortion can give a site a gradient or an asymmetry that the structure's symmetry forbids. Where it makes a site's atoms differ, the largest is given. An NQR line leaves out the hyperfine field of that order, which would split it.", "The remaining notes are on the crystal's structure and ground state.", "r²SCAN puts the magnetic metals Cr, Fe and Co too low in energy beside many of their compounds, so one that has been made can seem unstable, most of all where that element is among its competing phases.", "r²SCAN can give a metal moments that are too large, or that the real one lacks, and can choose the wrong order."], "caution": "Some of these results are doubtful; see the notes after them.", "structure": {"cell": {"a": 3.881, "c": 14.474}, "sites": [["Fe", "2a", 0, 0, 0], ["Fe", "4e", 0, 0, 0.2519], ["Pd", "8g", 0, 0.5, 0.123], ["Cu", "2b", 0, 0, 0.5]], "relaxed_in": "r²SCAN", "starting_structure": "a calculated one from the Alexandria database"}, "values": {"sites": {"Fe1": {"Vzz_1e21_V_per_m2": -0.69, "asymmetry": 0.0}, "Fe2": {"Vzz_1e21_V_per_m2": 3.25, "asymmetry": 0.0}, "Pd": {"Vzz_1e21_V_per_m2": 3.37, "asymmetry": 0.34, "isotope": "105Pd", "quadrupole_coupling_size_MHz": 53.8, "highest_NQR_line_MHz": 15.8}, "Cu": {"Vzz_1e21_V_per_m2": -1.11, "asymmetry": 0.0, "Vzz_axis": "along c", "isotope": "63Cu", "quadrupole_coupling_size_MHz": 5.92, "highest_NQR_line_MHz": 2.96}}}, "ground_state": {"method": "r²SCAN", "program": "our DFT code", "energy_above_hull_meV_per_atom": 18, "magnetic_order": "ferromagnetic"}, "notes_on_the_results": {"notes": ["By Löwdin's projections, Cu's d orbitals hold 9.77 electrons, and dxy + dx²−y² − (dxz + dyz)/2 − dz² is −0.01, with z along the axis of Vzz. These counts move charge from anions to cations, so they compare only between sites with like neighbours, and to about 0.03 electron. A positive imbalance makes Vzz more positive, but uneven p orbitals, which aren't counted, often outweigh it.", "At Fe1, Fe2 and Pd, a coarser mesh of k-points may change the gradient by up to a quarter, or by 0.04 × 10²¹ V/m² where it is small."]}, "run_times": {"this_property": ["Our DFT code, r²SCAN single point with electric field gradients, 2 runs (8 atoms, spin-polarised): 49 s (1,728 k-points) and 2.0 min (3,888 k-points) on 16 vCPUs (AMD EPYC).", "Our DFT code, r²SCAN single point (8 atoms, 800 k-points, spin-polarised): 76 s on 4 vCPUs (AMD EPYC).", "Together these used 51 vCPU-minutes."]}}